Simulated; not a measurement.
{"formula": "Y2Ir2Sn", "space_group": "Immm", "property": "Mössbauer parameters", "of": {"nucleus": "119Sn"}, "method": {"name": "r²SCAN", "program": "dft", "known_error": "In our tests its isomer shifts missed 27 measured ones by 0.12 mm/s on average, and its splittings were typically a quarter off, and too large for tin(II)."}, "notes": ["The parameters are for atoms at rest. Velocities are for the γ ray of 23.87 keV. The splitting has the sign of eQVzz, for the excited level's tabulated quadrupole moment Q of −132 mb (Stone, IAEA, INDC(NDS)-0833, 2021).", "The isomer shift is against CaSnO₃ or SnO₂, from the density at the nucleus by a straight line that is fitted to the measured shifts of 27 sites. How well it ranks similar crystals hasn't been tested.", "Spin–orbit coupling is left out, which can move the gradients at and beside Ir and Sn. In our tests it moved some heavy elements' by next to nothing, and Bi's in Bi₂Se₃ by over half."], "structure": {"cell": {"a": 4.349, "b": 5.842, "c": 8.461}, "sites": [["Y", "4i", 0, 0, 0.2955], ["Ir", "4g", 0, 0.2808, 0], ["Sn", "2b", 0, 0.5, 0.5]], "relaxed_in": "r²SCAN", "starting_structure": "a calculated one from the Alexandria database"}, "values": {"sites": {"Sn": {"isomer_shift_mm_per_s": 1.53, "quadrupole_splitting_mm_per_s": 1.11, "Vzz_1e21_V_per_m2": -12.7, "asymmetry": 0.59, "Vzz_axis": "along a"}}}, "ground_state": {"method": "r²SCAN", "program": "dft", "energy_above_hull_meV_per_atom": 22, "magnetic_order": "none"}, "notes_on_the_results": {"notes": ["By Löwdin's projections, Sn's valence shell holds 1.34 s and 3.06 p electrons, of which the p orbital along the axis of Vzz holds 1.06 electrons, and the two across it 1.00 each on average. These counts move charge from anions to cations, so they compare only between sites with like neighbours, and to about 0.03 electron. In our tests an imbalance of under 0.2 electron followed the gradient poorly. In a few test crystals an s electron was worth about +3.6 mm/s of shift, and a p electron −0.4.", "The remaining notes are on the crystal's structure and ground state.", "The crystal lies 22 meV per atom above another structure of this formula, one from Alexandria in space group C2/c."]}, "run_times": {"this_property": ["r²SCAN single point with electric field gradients (5 atoms, 4,000 k-points): 15 s on 16 vCPUs (AMD EPYC).", "r²SCAN single point with electric field gradients (5 atoms, 1,728 k-points): 15 s on 4 vCPUs (AMD EPYC).", "r²SCAN single point (5 atoms, 864 k-points): 18 s on 4 vCPUs (AMD EPYC).", "Together these used 6.2 vCPU-minutes."]}}